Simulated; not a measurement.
{"formula": "HfZr2Ni4P4", "space_group": "Pm", "property": "band gap", "method": {"name": "HSE06, without phonons or spin–orbit coupling, but for the values that name the coupling", "program": "dft", "known_error": "In our tests HSE06 closed several narrow gaps, of up to 0.3 eV, and an optical one of 0.75 eV. A zero can also be false where the real crystal has a lower symmetry."}, "structure": {"cell": {"a": 6.247, "b": 3.689, "c": 6.979, "beta": 91.22}, "sites": [["Hf", "1a", 0, 0, 0], ["Zr", "1a", 0.4938, 0, 0.8471], ["Zr", "1b", 0.5359, 0.5, 0.475], ["Ni", "1a", 0.3816, 0, 0.2247], ["Ni", "1a", 0.88, 0, 0.6046], ["Ni", "1b", 0.1579, 0.5, 0.7171], ["Ni", "1b", 0.6658, 0.5, 0.1053], ["P", "1a", 0.2375, 0, 0.5334], ["P", "1a", 0.7647, 0, 0.2887], ["P", "1b", 0.2875, 0.5, 0.0538], ["P", "1b", 0.7953, 0.5, 0.7867]], "relaxed_in": "r²SCAN", "starting_structure": "a calculated one from the Open Quantum Materials Database"}, "values": {"band_gap_eV": 0.0, "band_gap_with_spin_orbit_eV": 0.0}, "ground_state": {"method": "r²SCAN", "program": "dft", "energy_above_hull_meV_per_atom": 97, "band_gap_eV": 0.0, "band_gap_with_spin_orbit_eV": 0.0, "magnetic_order": "none"}, "notes_on_the_results": {"notes": ["The valence and conduction bands overlap, by at least 0.46 eV.", "When HSE06 is made self-consistent with spin–orbit coupling, any gap is still under 0.05 eV."]}, "run_times": {"this_property": ["HSE06 single point with band energies (11 atoms, 96 k-points, bands at 12 k-points): 49 s on 16 vCPUs (AMD EPYC).", "HSE06+SOC single point with band energies (11 atoms, 96 k-points, bands at 3 k-points): 2.5 min on 32 vCPUs (AMD EPYC).", "Together these used 92 vCPU-minutes."]}}